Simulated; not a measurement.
{"formula": "BaSc2O(BO3)2", "space_group": "R32", "property": "dielectric response", "method": {"name": "r²SCAN perturbation theory, at 0 K", "program": "dft", "known_error": "In our tests against measurements, in r²SCAN, electronic permittivities under 5, in transition metals' compounds, were typically 10% off (4 crystals), and static ones under 20 were 4% off (85, mostly measured at room temperature)."}, "notes": ["The indices and the reflectance, at normal incidence, hold well below the gap and above the vibrations, and the polarisability is by Clausius and Mossotti's relation. A single permittivity is a mean over directions, and the single index and the reflectance follow from the mean electronic permittivity. The principal indices are listed lowest first, and the birefringence is their spread.", "Tensors have x along a and y in the plane of a and b, and a Born tensor is that of the atom at its site's listed position, with a row for each direction of the field. An element's sites are numbered in the structure's order.", "The listed frequencies are harmonic, at Γ and transverse, with each degenerate set given once. Stability away from Γ wasn't calculated.", "The static permittivity is for a cell that keeps its shape, so it leaves out any part from a piezoelectric strain.", "The remaining notes are on the crystal's structure and ground state.", "The gap in r²SCAN is typically 20 to 30% too narrow, by our tests."], "caution": "Some of these results are doubtful; see the notes after them.", "structure": {"cell": {"a": 5.264, "c": 26.595}, "sites": [["Ba", "3a", 0, 0, 0], ["Sc", "6c", 0, 0, 0.4289], ["B", "6c", 0, 0, 0.27], ["O", "3b", 0, 0, 0.5], ["O", "18f", 0.0475, 0.441, 0.9379]], "relaxed_in": "r²SCAN", "starting_structure": "a calculated one from the Open Quantum Materials Database"}, "values": {"static_permittivity": 6.4, "electronic_permittivity": 2.64, "ionic_permittivity": 3.76, "refractive_index": 1.62, "principal_refractive_indices": [1.619, 1.626, 1.626], "birefringence": 0.007, "reflectance_below_the_gap": 0.057, "electronic_polarisability_Å3_per_formula_unit": 17.9, "static_permittivity_tensor": [[6.54, 0, 0], [0, 6.54, 0], [0, 0, 6.12]], "electronic_permittivity_tensor": [[2.64, 0, 0], [0, 2.64, 0], [0, 0, 2.62]], "born_charges_e": [{"site": "Ba", "mean": 2.61, "tensor": [[2.59, 0, 0], [0, 2.59, 0], [0, 0, 2.66]]}, {"site": "Sc", "mean": 3.3, "tensor": [[2.94, 0.16, 0], [-0.16, 2.94, 0], [0, 0, 4.0]]}, {"site": "B", "mean": 2.29, "tensor": [[3.19, 0.23, 0], [-0.23, 3.19, 0], [0, 0, 0.49]]}, {"site": "O1", "mean": -2.15, "tensor": [[-0.94, 0, 0], [0, -0.94, 0], [0, 0, -4.58]]}, {"site": "O2", "mean": -1.94, "tensor": [[-2.57, -0.75, -0.46], [-0.71, -2.07, 0.01], [-0.55, 0.03, -1.18]]}], "infrared_active_frequencies_cm-1": [29, 103, 104, 108, 174, 188, 214, 349, 390, 395, 639, 642, 723, 838, 1001, 1231, 1240], "permittivity_that_each_adds": [0.01, 0.54, 0.6, 0.51, 0.06, 0.11, 0.05, 0.35, 0.86, 0.01, 0.01, 0.07, 0.09, 0.16, 0.0, 0.34, 0.01], "other_optical_frequencies_cm-1": [142, 295, 490, 743, 1003], "highest_polar_longitudinal_frequency_cm-1": 1357}, "ground_state": {"method": "r²SCAN", "program": "dft", "energy_above_hull_meV_per_atom": 137, "magnetic_order": "none"}, "notes_on_the_results": {"notes": ["Of the 3.76 that the ions add to the mean permittivity, 0.86 comes from the vibration at 390 cm⁻¹ (kinetic energy 54% O and 42% Sc), 0.60 from that at 104 cm⁻¹ (66% O and 22% Ba) and 0.54 from that at 103 cm⁻¹ (41% O, 33% Ba and 23% Sc). The polar vibrations' mean frequency, weighted by what each adds and taken over inverse squares, is 151 cm⁻¹.", "The lowest optical vibration's kinetic energy is 71% O and 20% Sc, and the highest one's 75% B and 25% O.", "The lowest vibration at Γ, at 29 cm⁻¹, is too near zero to tell whether the crystal would distort."]}, "run_times": {"this_property": ["r²SCAN DFPT Γ-point phonons, permittivity and Born charges with their ground state (12 atoms, 49 k-points, further k-points of its own for the field's response): 34 s on 16 vCPUs (Intel Xeon)."]}}